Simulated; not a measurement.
{"formula": "TbPO4", "space_group": "I4_1/amd", "property": "the optical frequencies, with the atoms that move in each", "method": {"name": "lattice dynamics at Γ, starting from the crystal as relaxed in r²SCAN", "program": "our DFT code", "run_in": "r²SCAN", "as_run": ["Our DFT code calculated the vibrations at Γ by perturbation theory in r²SCAN, for the relaxed crystal."], "in_general": "The harmonic frequencies at the zone centre of the primitive cell are calculated in the ground state's own method and magnetic order, for a metal or an insulator. They leave out the longitudinal shift, anharmonicity and the rest of the zone, so they can't show that a crystal is stable. Against 15 or more crystals' measurements, r²SCAN's and HSE06's highest frequency was typically 2 or 3% off, more if soft. Our DFT code gives the force constants, or VASP the forces on displaced atoms, from which our own scripts take them. The scripts impose the crystal's symmetry and the acoustic sum rule, and find the modes.", "caveats": ["Our PAW files hold the 4f electrons of Tb in the core, as those of a trivalent ion, so its 4f moments and levels are left out unless a method treats that shell by name."]}, "notes": ["Our DFT code calculated the vibrations at Γ by perturbation theory in r²SCAN, for the relaxed crystal."], "structure": {"origin_choice": 2, "cell": {"a": 6.926, "c": 6.043}, "sites": [["Tb", "4a", 0, 0.75, 0.125], ["P", "4b", 0, 0.25, 0.375], ["O", "16h", 0, 0.0758, 0.2163]], "relaxed_in": "r²SCAN", "starting_structure": "a measured one from the Crystallography Open Database"}, "values": {"lowest_optical_vibration_at_Γ_in_cm⁻¹": 115, "highest_vibration_at_Γ_without_the_longitudinal_shift_in_cm⁻¹": 1055}, "notes_on_the_results": {"notes": ["Optical vibrations at Γ in cm⁻¹, each with the element that has the largest share of its kinetic energy: 115 (100% O), 132 (×2, 69% Tb), 144 (92% Tb), 185 (×2, 68% O), 199 (×2, 49% O), 228 (100% O), 273 (54% O), 296 (×2, 75% O), 301 (66% O), 327 (100% O), 333 (×2, 95% O), 411 (100% O), 485 (100% O), 515 (×2, 72% O), 554 (100% O), 571 (×2, 78% O), 627 (66% O), 649 (70% O), 981 (100% O), 988 (×2, 59% O), 994 (100% O), 1015 (×2, 59% O), 1055 (55% O), 1055 (60% O). In a polar crystal these are the transverse frequencies.", "Each element's frequency in cm⁻¹, if one of its atoms moved in every primitive cell, all in step, with the other atoms held, as a root mean square over sites and directions: Tb 158, P 733 and O 594. The root mean square of all the frequencies at Γ, with the three acoustic ones as zero, is 573 cm⁻¹."]}, "run_times": {"this_calculation": ["Our DFT code, r²SCAN DFPT Γ-point phonons with their ground state (12 atoms, 4×4×4 k-mesh): 2.7 min on 16 vCPUs (Intel Xeon)."]}}